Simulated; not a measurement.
{"formula": "LaCo2Zn5", "space_group": "Immm", "property": "orbital make-up of the electronic states", "method": {"name": "r²SCAN, with Löwdin's projections of the states", "program": "our DFT code", "known_error": "In our tests on 61 crystals, our DFT code and VASP agreed within 0.05 eV on a centre and 1 point on a share nine times in ten, but another choice of orbitals often changes a share by 10 to 60% of itself, and typically moves a centre by 0.1 eV, or by 0.3 for an early metal's d and 0.7 for a metal's p."}, "notes": ["Our DFT code projects the states on free atoms' orbitals, made orthogonal by Löwdin's method, and our own script averages over energy, so counts and shares are approximate.", "A shell's centre is the mean energy of the middle 80% of its filled states, over all its element's atoms, and its marks are the means around their 10% and 90% points. Its count includes its share of the bonds, so a formally empty shell has one too.", "In our tests against measurement (in arXiv:1505.05245 and arXiv:2007.11150), r²SCAN put the d states of Zn and Cd 1.6 to 3.2 eV too high.", "Energies are from the Fermi level, and states are counted down to −12 eV, or −17 for La 5d and Zn 3d. A shell may have gaps between its marks, so its centre is a mean and needn't be a level. Weight in a distant band can pull a mark far out, and the centre too.", "Densities of states are of both spins, and are converged to about 5%, except beside narrow peaks and in dips. Those at the Fermi level are averaged over about 0.1 eV, so beside a steep edge they take in its tail.", "The d shell of La is wide enough to take in part of the neighbours' states, so its weight in the filled states and at the Fermi level can be too high.", "The f shell of La is empty in the free atom, so its count is mixed in from other states, and its weight in the filled states and at the Fermi level depends much on the projection.", "The remaining notes are on the crystal's structure and ground state.", "r²SCAN puts the magnetic metals Cr, Fe and Co too low in energy beside many of their compounds, so one that has been made can seem unstable, most of all where that element is among its competing phases.", "r²SCAN can give a metal moments that are too large, or that the real one lacks, and can choose the wrong order."], "caution": "Some of these results are doubtful; see the notes after them.", "structure": {"cell": {"a": 3.872, "b": 7.279, "c": 9.419}, "sites": [["La", "2a", 0, 0, 0], ["Co", "4j", 0.5, 0, 0.246], ["Zn", "2d", 0.5, 0, 0.5], ["Zn", "8l", 0, 0.1821, 0.3413]], "relaxed_in": "r²SCAN", "starting_structure": "a calculated one from the Alexandria database"}, "values": {"filled_shells": {"La 5d": {"electrons_per_atom": 2.8, "centre_eV": -2.05, "lower_mark_eV": -5.9, "upper_mark_eV": -0.4}, "La 4f": {"electrons_per_atom": 0.2, "centre_eV": -1.41, "lower_mark_eV": -4.3, "upper_mark_eV": -0.2}, "Co 3d": {"electrons_per_atom": 8.0, "centre_eV": -2.0, "lower_mark_eV": -3.5, "upper_mark_eV": -0.8}, "Zn 3d": {"electrons_per_atom": 10.0, "centre_eV": -7.31, "lower_mark_eV": -7.8, "upper_mark_eV": -6.9}}, "states_at_the_fermi_level_per_eV_per_atom": 0.47, "mean_states_per_eV_per_atom_in_ranges_from_the_fermi_level": {"−1.5 to 0 eV": 0.82, "−0.3 to 0 eV": 0.53, "0 to 0.3 eV": 0.44, "0 to 1.5 eV": 0.53}, "shares_at_the_fermi_level_percent": {"Co 3d": 37, "La 5d": 16, "La 4f": 3, "Zn 3d": 1, "the rest": 44}, "states_at_the_fermi_level_per_eV_per_atom_of_its_element": {"La 5d": 0.6, "La 4f": 0.1, "Co 3d": 0.69, "Zn 3d": 0.009}}, "ground_state": {"method": "r²SCAN", "program": "our DFT code", "energy_above_hull_meV_per_atom": 158, "magnetic_order": "antiferromagnetic"}, "notes_on_the_results": {"notes": ["Within 1.5 eV of the Fermi level the density of states, per eV and atom and averaged over about 0.1 eV, is highest (1.44) at −1.20 eV. It stays above half of that from −1.93 to −0.73 eV, which reaches beyond those 1.5 eV. Within 1.5 eV of the Fermi level it is lowest (0.37) at +1.45 eV.", "The rest of the states lies in shells that aren't named, such as most elements' outer s, or in no orbital, as between the atoms. At the Fermi level it is so large that the named shells are a poor description. Most metals' empty p shells aren't projected on, so their neighbours' counts and shares take in part of that weight."]}, "run_times": {"this_property": ["Our DFT code, r²SCAN single point with density of states (8 atoms, 10×10×10 k-mesh, 19×19×19 k-mesh for the density of states, spin-polarised): 3.7 min on 16 vCPUs (AMD EPYC)."]}}